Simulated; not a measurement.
{"layers_of": "CH3", "formula": "CH3", "series": "Only the coverage changes.", "face": "Rh(100)", "about": "Part of a network of reactions for the thermal atomic layer deposition of Rh on itself. The slab was cut from the crystal at rev-vdW-DF2's lattice (a = 3.811 Å), and is 7.6 Å thick, with its lowest 60% of atoms held. In rev-vdW-DF2 its surface energy is 14% above that of the lowest face that was tried, (111). In rev-vdW-DF2's tests of this slab with Cl, CO and an adatom, a finer k-mesh than the energies' moved an energy of adsorption by up to 0.01 eV (0.6%), a wider cell (where the site was the same) by 0.007 eV (0.4%), and more held layers by 0.02 eV (1.1%), where the percentages are of those energies' mean size.", "method": "Plane-wave PAW DFT in our DFT code. rev-vdW-DF2 made the structures and vibrations, from starts that learned potentials proposed, and r²SCAN+rVV10, optB88-vdW and RPBE are single points on those structures. optB88-vdW is close kin to rev-vdW-DF2, so their agreement shows little. RPBE has no dispersion, so it binds large fragments too weakly, to the slab and to each other. A star marks what is adsorbed. Energies are electronic, with no zero-point energy unless they say so. PET-MAD ran with D3 dispersion. The slab is Rh80, with its lowest 48 atoms held, in a cell of 1.16 nm² by 25 Å, with a dipole correction. Its k-mesh is 2×2 shifted for structures and 3×3 for energies, which are extrapolated from a Gaussian smearing of 0.2 eV. Each energy had a search for lower electronic states. rev-vdW-DF2's also tested for a magnet, and the other methods have spin only where it found one. Each layer is the lowest that was found with every copy whole and touching the slab, and with no atom of the slab over about 1.8 Å from its site. It has to repeat with the cell, so an order that doesn't fit is missed. Copies may not come within bonding distance, of about 1.25 single bonds, except by metal, Si or B atoms, or as bare P. Nothing here tests a layer against breaking up, or against a compound of the film.", "known_errors": ["Against 9 binding energies of H, O and small molecules on Ru, Rh and Ir, derived from measurements, the mean absolute error was 0.33 eV (29% of the mean size) in rev-vdW-DF2, 0.49 (43%) in r²SCAN+rVV10, 0.33 (29%) in optB88-vdW and 0.29 (25%) in RPBE. In rev-vdW-DF2, all of them were too strong. RPBE's error is mostly that of NH₃ and two alkanes, which it binds too weakly or not at all. In rev-vdW-DF2, 7 differences between them of over 0.2 eV (0.61 on average) were 25% off, and 100% had the right sign. So rev-vdW-DF2 missed our pass mark (0.2 eV and 25%, with differences under 50% off and 85% right in sign). Trends between faces are barely tested. No measured case had a halogen, a precursor or a large ligand, or was on Mo or a compound.", "Against the 7 densest layers seen in vacuum on Ru and Rh, the mean absolute error was 0.10 of a layer (17% of the mean size) in rev-vdW-DF2, 0.14 (23%) in r²SCAN+rVV10, 0.10 (17%) in optB88-vdW and 0.08 (14%) in RPBE. Ours end where one more molecule binds by under 30 kT, partly at assumed temperatures, and Cl's and Br's were 56% and 31% too dense in rev-vdW-DF2, though slow sticking may limit the measured ones. Against 2 measured falls of binding with coverage on Ru, the mean absolute error was 0.18 eV (41% of the mean size) in rev-vdW-DF2, 0.15 (34%) in r²SCAN+rVV10, 0.18 (40%) in optB88-vdW and 0.07 (16%) in RPBE. So rev-vdW-DF2 met our pass mark (20% in the layers, and 0.2 eV and 50% in the falls). No measured case was of a large ligand, or on Mo or a compound.", "For 42 random fragments and faces, a search twice as long from another seed differed by 0.010 eV a copy on average over 216 counts (4% of their mean change with coverage), and 0.24 at worst, where no atom of the slab had moved by over 0.8 Å. Where one had, it was 0.037 eV a copy on average over 69 counts (11% of their mean change with coverage), and 0.23 at worst.", "In 54 random cases with no spin in the narrower cells, VASP's r²SCAN+rVV10 gave the changes in a copy's mean energy with coverage within 0.011 eV of this program's on average (2.4% of their mean size), and 0.05 eV at worst."], "search": "At each count the learned potential PET-MAD began 64 to 96 relaxations, of ordered and random arrangements and of changes to the lowest. Another learned potential also ranked the lowest, with short anneals. DFT relaxed up to 4 of each count, and a lower one may exist.", "reaction": "CH3(g) → CH3*", "how_to_read": "A further copy's energy is the mean for those added since the row before. Structures have z from the clean slab's highest atom, and leave out H. Distances between copies leave out H. Only the last listed copy vibrates, with everything else still, and it needn't be a typical one.", "clean_face_in_rev-vdW-DF2": {"sides_Å": [[10.78, 0.0], [0.0, 10.78]], "repeats_of_its_smallest_cell": 16, "work_function_eV": 5.37, "highest_atoms_Å": "Rh 1.35 1.35 -1.82; Rh 1.35 4.04 -1.82; Rh 1.35 6.74 -1.82; Rh 1.35 9.43 -1.82; Rh 4.04 1.35 -1.82; Rh 4.04 4.04 -1.82; Rh 4.04 6.74 -1.82; Rh 4.04 9.43 -1.82; Rh 6.74 1.35 -1.82; Rh 6.74 4.04 -1.82; Rh 6.74 6.74 -1.82; Rh 6.74 9.43 -1.82; Rh 9.43 1.35 -1.82; Rh 9.43 4.04 -1.82; Rh 9.43 6.74 -1.82; Rh 9.43 9.43 -1.82; Rh 0.00 0.00 0.00; Rh 0.00 2.70 0.00; Rh 0.00 5.39 0.00; Rh 0.00 8.09 0.00; Rh 2.70 0.00 0.00; Rh 2.70 2.70 0.00; Rh 2.70 5.39 0.00; Rh 2.70 8.09 0.00; Rh 5.39 0.00 0.00; Rh 5.39 2.70 0.00; Rh 5.39 5.39 0.00; Rh 5.39 8.09 0.00; Rh 8.09 0.00 0.00; Rh 8.09 2.69 0.00; Rh 8.08 5.39 0.00; Rh 8.09 8.09 0.00"}, "layers": [{"copies": 1, "per_nm²": 0.9, "each_further_copy_eV": {"rev-vdW-DF2": -2.21, "r²SCAN+rVV10": -2.19, "optB88-vdW": -2.13, "RPBE": -1.59, "range": "0.62 eV, 31% of their mean size (0.08 eV without RPBE)", "signs": "agree"}, "in_rev-vdW-DF2": {"copies_by_their_bonds": {"C to 2 Rh; H to 1 Rh": 1}, "bonds_to_the_slab_Å": {"C–Rh": "2.10 to 2.36", "H–Rh": "1.92"}, "mean_bader_charge_e": -0.17, "work_function_eV": 5.13, "largest_move_of_a_slab_atom_Å": 0.08, "the_last_copy's_wavenumbers_cm-1": "104 178 219 421 620 657 1227 1230 1387 2389 2935 3014", "structure_Å": "C 4.25 2.69 1.84"}}, {"copies": 4, "per_nm²": 3.4, "each_further_copy_eV": {"rev-vdW-DF2": -2.2, "r²SCAN+rVV10": -2.18, "optB88-vdW": -2.12, "RPBE": -1.55, "range": "0.65 eV, 32% of their mean size (0.08 eV without RPBE)", "signs": "agree"}, "mean_of_all_copies_eV": {"rev-vdW-DF2": -2.2, "r²SCAN+rVV10": -2.18, "optB88-vdW": -2.12, "RPBE": -1.56}, "in_rev-vdW-DF2": {"copies_by_their_bonds": {"C to 2 Rh; H to 1 Rh": 4}, "bonds_to_the_slab_Å": {"C–Rh": "2.10 to 2.37", "H–Rh": "1.93"}, "to_the_nearest_other_copy_Å": "4.15", "mean_bader_charge_e": -0.19, "work_function_eV": 4.58, "largest_move_of_a_slab_atom_Å": 0.08, "the_last_copy's_wavenumbers_cm-1": "113 174 237 417 623 655 1224 1237 1386 2400 2923 3002", "structure_Å": "C 5.41 1.15 1.83; C 6.94 8.07 1.83; C 0.02 6.54 1.83; C 1.55 2.68 1.83"}}, {"copies": 6, "per_nm²": 5.2, "each_further_copy_eV": {"rev-vdW-DF2": -2.12, "r²SCAN+rVV10": -2.1, "optB88-vdW": -2.06, "RPBE": -1.44, "range": "0.68 eV, 35% of their mean size (0.06 eV without RPBE)", "signs": "agree"}, "mean_of_all_copies_eV": {"rev-vdW-DF2": -2.17, "r²SCAN+rVV10": -2.16, "optB88-vdW": -2.1, "RPBE": -1.52}, "in_rev-vdW-DF2": {"copies_by_their_bonds": {"C to 2 Rh; H to 1 Rh": 6}, "bonds_to_the_slab_Å": {"C–Rh": "2.10 to 2.41", "H–Rh": "1.93 to 1.96"}, "to_the_nearest_other_copy_Å": "3.84 to 4.05", "mean_bader_charge_e": -0.21, "work_function_eV": 4.37, "largest_move_of_a_slab_atom_Å": 0.07, "the_last_copy's_wavenumbers_cm-1": "146 172 211 411 630 655 1218 1248 1388 2431 2947 3021", "structure_Å": "C 8.18 9.19 1.84; C 5.40 6.54 1.84; C 11.92 -0.02 1.83; C 2.63 3.81 1.85; C 6.51 2.64 1.85; C 9.20 5.43 1.84"}}, {"copies": 8, "per_nm²": 6.9, "each_further_copy_eV": {"rev-vdW-DF2": -2.14, "r²SCAN+rVV10": -1.98, "optB88-vdW": -2.26, "RPBE": -1.71, "range": "0.55 eV, 27% of their mean size (0.28 eV without RPBE)", "signs": "agree"}, "mean_of_all_copies_eV": {"rev-vdW-DF2": -2.17, "r²SCAN+rVV10": -2.11, "optB88-vdW": -2.14, "RPBE": -1.57}, "in_rev-vdW-DF2": {"copies_by_their_bonds": {"C to 1 Rh": 8}, "bonds_to_the_slab_Å": {"C–Rh": "2.08"}, "to_the_nearest_other_copy_Å": "3.82", "mean_bader_charge_e": -0.15, "work_function_eV": 4.8, "largest_move_of_a_slab_atom_Å": 0.05, "the_last_copy's_wavenumbers_cm-1": "102 117 177 455 628 631 1105 1369 1374 2912 2997 3016", "structure_Å": "C 8.11 8.28 2.12; C 5.58 5.41 2.12; C 10.97 0.02 2.12; C 2.71 2.89 2.12; C 2.67 7.89 2.12; C 5.20 -0.02 2.12; C 8.07 2.50 2.12; C 10.59 5.37 2.12"}}, {"copies": 10, "per_nm²": 8.6, "each_further_copy_eV": {"rev-vdW-DF2": -1.6, "r²SCAN+rVV10": -1.6, "optB88-vdW": -1.5, "RPBE": -0.58, "range": "1.02 eV, 77% of their mean size (0.10 eV without RPBE)", "signs": "agree"}, "mean_of_all_copies_eV": {"rev-vdW-DF2": -2.05, "r²SCAN+rVV10": -2.01, "optB88-vdW": -2.01, "RPBE": -1.37}, "in_rev-vdW-DF2": {"copies_by_their_bonds": {"C to 1 Rh": 7, "C to 2 Rh": 3}, "bonds_to_the_slab_Å": {"C–Rh": "2.08 to 2.53"}, "to_the_nearest_other_copy_Å": "3.18 to 3.39", "mean_bader_charge_e": -0.17, "work_function_eV": 4.66, "largest_move_of_a_slab_atom_Å": 0.11, "the_last_copy_is_bonded": "C to 2 Rh", "the_last_copy's_wavenumbers_cm-1": "189 234 340 422 620 650 1175 1295 1386 2674 2971 3062", "structure_Å": "C 2.23 5.18 2.13; C 0.39 8.52 2.12; C 7.84 8.23 2.13; C 5.62 5.29 2.13; C 10.69 0.97 1.87; C 2.94 2.09 2.02; C 3.70 8.24 1.87; C 5.58 0.20 2.09; C 7.85 2.53 2.10; C 9.75 5.31 1.87"}}, {"copies": 12, "per_nm²": 10.3, "each_further_copy_eV": {"rev-vdW-DF2": -0.99, "r²SCAN+rVV10": -0.97, "optB88-vdW": -0.88, "RPBE": 0.02, "range": "1.01 eV, 141% of their mean size (0.11 eV without RPBE)", "signs": "too near zero to tell"}, "mean_of_all_copies_eV": {"rev-vdW-DF2": -1.88, "r²SCAN+rVV10": -1.84, "optB88-vdW": -1.83, "RPBE": -1.14}, "in_rev-vdW-DF2": {"copies_by_their_bonds": {"C to 1 Rh": 8, "C to 2 Rh; H to 1 Rh": 4}, "bonds_to_the_slab_Å": {"C–Rh": "2.09 to 2.35", "H–Rh": "1.91"}, "to_the_nearest_other_copy_Å": "3.15 to 3.28", "mean_bader_charge_e": -0.16, "work_function_eV": 4.63, "largest_move_of_a_slab_atom_Å": 0.07, "the_last_copy_is_bonded": "C to 1 Rh", "the_last_copy's_wavenumbers_cm-1": "256 308 402 432 610 651 1100 1427 1430 2996 3109 3146", "structure_Å": "C 2.70 3.02 2.13; C 8.09 3.02 2.13; C 5.39 4.98 2.11; C 5.39 8.41 2.13; C 10.78 1.18 1.78; C 8.09 6.57 1.78; C 2.70 6.57 1.78; C 10.78 4.98 2.11; C 10.78 8.41 2.13; C 5.39 1.18 1.78; C 8.09 10.37 2.11; C 2.70 10.37 2.11"}}, {"copies": 13, "per_nm²": 11.2, "each_further_copy_eV": {"rev-vdW-DF2": 1.17, "r²SCAN+rVV10": 1.3, "optB88-vdW": 1.27, "RPBE": 2.18, "range": "1.01 eV, 68% of their mean size (0.13 eV without RPBE)", "signs": "agree"}, "mean_of_all_copies_eV": {"rev-vdW-DF2": -1.64, "r²SCAN+rVV10": -1.6, "optB88-vdW": -1.59, "RPBE": -0.88}, "in_rev-vdW-DF2": {"copies_by_their_bonds": {"C to 1 Rh": 9, "C to 2 Rh; H to 1 Rh": 4}, "bonds_to_the_slab_Å": {"C–Rh": "2.08 to 2.33", "H–Rh": "1.84 to 1.87"}, "to_the_nearest_other_copy_Å": "2.52 to 3.21", "mean_bader_charge_e": -0.16, "work_function_eV": 4.59, "largest_move_of_a_slab_atom_Å": 0.13, "the_last_copy_is_bonded": "C to 2 Rh; H to 1 Rh", "the_last_copy's_wavenumbers_cm-1": "317 335 453 525 693 858 1258 1317 1484 2543 3076 3149", "structure_Å": "C 7.84 3.12 2.14; C 7.69 7.87 2.17; C 10.74 8.59 2.05; C 0.12 2.31 2.08; C 5.36 5.24 2.11; C 3.10 7.69 2.13; C 3.10 2.97 2.14; C 8.46 0.12 2.10; C 5.33 9.53 1.79; C 5.43 1.27 1.78; C 2.24 10.68 2.07; C 9.51 5.49 1.78; C 1.25 5.36 1.80"}}, {"copies": 16, "per_nm²": 13.8, "mean_of_all_copies_eV": {"rev-vdW-DF2": -1.09, "r²SCAN+rVV10": -1.04, "optB88-vdW": -1.02, "RPBE": -0.35}, "in_rev-vdW-DF2": {"copies_by_their_bonds": {"C to 1 Rh": 12, "C to 3 Rh; H to 2 Rh; H to 3 Rh": 4}, "bonds_to_the_slab_Å": {"C–Rh": "2.03 to 2.13", "H–Rh": "1.82 to 1.97"}, "to_the_nearest_other_copy_Å": "2.72 to 2.80", "mean_bader_charge_e": -0.15, "work_function_eV": 4.39, "largest_move_of_a_slab_atom_Å": 1.3, "the_last_copy_is_bonded": "C to 1 Rh", "the_last_copy's_wavenumbers_cm-1": "260 300 328 424 764 787 1182 1418 1425 2964 3050 3075", "structure_Å": "C 1.40 3.07 1.37; C 9.49 0.37 1.37; C 2.09 0.25 2.05; C 7.63 2.85 2.22; C 10.33 5.54 2.22; C 2.33 4.84 3.23; C 7.72 10.23 3.23; C 7.48 5.64 2.05; C 10.18 8.33 2.05; C 4.79 2.94 2.05; C 2.24 8.24 2.22; C 4.94 0.15 2.22; C 4.10 5.76 1.37; C 6.80 8.46 1.37; C 5.03 7.53 3.23; C 10.42 2.14 3.23"}}], "denser_layers": "With 17 copies PET-MAD's relaxations left no such layer: two copies came within bonding distance (29 starts); a copy broke up (3 starts). DFT didn't try that count. Beyond 12 in the cell further copies are unbound against CH3(g) in every method, so those rows are forced packings. A real layer may saturate well before that, or take up more by rebuilding the face further.", "lower_structures": ["In rev-vdW-DF2, with 16 in the cell, a start in which a copy broke up ended 0.52 eV a cell lower, so that layer is at best metastable."], "whether_the_methods_agree_on_further_copies": {"margin_eV": 0.05, "on_each_member's_sign": {"agree": 6, "disagree": 0, "too_close_to_tell": 1}, "on_each_pair's_order": {"agree": 17, "disagree": 3, "too_close_to_tell": 1}}, "doubts": ["Some of these results are doubtful; see the notes after them."], "notes_on_the_results": {"doubts": ["The layer of 14 has no energy. In DFT two copies joined.", "With 16 in the cell, atoms of the slab move by up to 1.3 Å, which the listed structures don't show. So those energies include a lifting of atoms or a rebuilding of the face, which wasn't searched for itself. They can lie several eV a cell above the lowest, so no further copy's energy is listed between such a row and the next."]}, "run_times": ["a search for a fragment's layers with the learned potential PET-MAD (160 atoms): 6,318 s on 16 vCPUs (AMD EPYC).", "anneals by molecular dynamics, and relaxations with a learned potential, and not DFT, 9 runs (84 to 144 atoms): 94 to 154 s each on one shared H100.", "relaxations with a learned potential, and not DFT, 9 runs (84 to 144 atoms): 1 to 4 s each on one shared H100.", "rev-vdW-DF2 relaxation of a slab in our DFT code, 40 runs (80 to 144 atoms): 67 to 2,138 s each on 16 vCPUs (AMD EPYC, Intel Xeon).", "rev-vdW-DF2 single point on a slab in our DFT code, with a search for lower electronic states, 10 runs (80 to 144 atoms): 36 to 1,560 s each on 16 vCPUs (AMD EPYC, Intel Xeon).", "r²SCAN+rVV10 single point on a slab in our DFT code, with a search for lower electronic states, 9 runs (80 to 144 atoms): 157 to 459 s each on 16 vCPUs (AMD EPYC, Intel Xeon).", "optB88-vdW single point on a slab in our DFT code, with a search for lower electronic states, 9 runs (80 to 144 atoms): 75 to 232 s each on 16 vCPUs (AMD EPYC, Intel Xeon).", "RPBE single point on a slab in our DFT code, with a search for lower electronic states, 9 runs (80 to 144 atoms): 52 to 153 s each on 16 vCPUs (AMD EPYC, Intel Xeon).", "rev-vdW-DF2 force constants of an adsorbate by finite differences in our DFT code, 8 runs (84 to 144 atoms): 486 to 1,265 s each on 16 vCPUs (AMD EPYC, Intel Xeon)."]}